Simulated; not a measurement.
{"material": "β-Ga₂O₃/β-In₀.₅Ga₁.₅O₃ on β-In₀.₂₅Ga₁.₇₅O₃(−201)", "family": "junctions of β-Ga₂O₃'s alloys", "design": {"substrate": "beta-In0.25Ga1.75O3", "face": "-201", "first": "beta-Ga2O3", "second": "beta-In0.5Ga1.5O3"}, "junction": "β-Ga₂O₃/β-In₀.₅Ga₁.₅O₃ on β-In₀.₂₅Ga₁.₇₅O₃(−201)", "structure": "β-gallia", "substrate": "β-In₀.₂₅Ga₁.₇₅O₃", "face": "(−201)", "method": {"program": "dft", "version": "0.2.0 for most permittivities and relaxations of superlattices", "settings": "PAW at 520 eV. Each layer is relaxed in r²SCAN as a strained bulk crystal. Its band edges are those of a dielectric-dependent hybrid, which is PBE0 with its share of exact exchange set once to the inverse of the layer's electronic permittivity in r²SCAN. r²SCAN adds the shifts from a finer k-mesh and from spin–orbit coupling. The potentials at the atoms of an r²SCAN superlattice line up the two layers, whose middles are held while the interfaces relax, and the barriers are the mean of its two interfaces'."}, "check_against_measurements": {"summary": "The barrier for electrons was compared with 10 measured junctions of β-(Al,Ga)₂O₃ on β-Ga₂O₃ (Bhuiyan et al., 2020, 2021 and 2023; Wakabayashi et al., 2018), each a valence offset from photoemission plus measured gaps, with up to 52% Al, which was rounded to eighths. Its mean error was 0.07 eV in a value and 0.12 eV in a change between two junctions, but nine of the ten come from one laboratory and are uncertain by 0.15 to 0.2 eV, and four are on (100), which isn't offered here since its calculated value depends by up to 0.2 eV on where the alloy's cell is cut. The barrier for holes, on which the type of alignment rests, failed its check, and the face's effect, alloys with In or more Al, other substrates and the gaps are unchecked.", "properties": {"barrier for electrons": {"bar": "met", "least_change_taken_as_resolved": "0.2 eV"}}, "failed": {"barrier for holes": "an error in a change of 0.133 eV, against a bar of 0.06 and 0.125 for predicting no change"}}, "warnings": "An alloy is one small ordered cell, the interfaces are undoped, and the atoms don't vibrate. Whether a layer could be grown, or would relax its strain, separate or take another structure, is untested.", "definitions": "The barrier for electrons is the second layer's conduction edge less the first's, and that for holes is the first's valence edge less the second's. Of the four methods, the last is the result, and the only one that the check against measurements speaks of. The substrate only sets the lattice in the plane. Strain is positive under tension, against a lattice that in an alloy is interpolated linearly between calculated ones.", "barriers_from_the_first_layer_into_the_second_eV": {"r²SCAN": {"electrons": -0.012, "holes": -0.209}, "HSE06": {"electrons": -0.035, "holes": -0.21}, "dielectric-dependent hybrid": {"electrons": -0.04, "holes": -0.218}, "that hybrid with spin–orbit coupling": {"electrons": -0.04, "holes": -0.218}}, "calculated_alignment": "between straddling and staggered, as one barrier is under 0.1 eV", "layers": [{"material": "β-Ga₂O₃", "is_an_ordered_model_of_an_alloy": false, "strains_along_the_cell_vectors_in_the_plane_percent": [1.76, 1.55], "principal_strains_in_the_plane_percent": [1.55, 1.76], "strain_along_the_growth_percent": -1.29, "mean_bonds_A": {"Ga–O": 2.013, "Ga–O in tetrahedra": 1.853}, "electronic_permittivity_r2scan": 3.81, "share_of_exact_exchange": 0.262, "orbitals_of_the_edges_r2scan": {"valence": {"O 2p": 0.985, "Ga 3d": 0.011}, "conduction": {"O 2s": 0.313, "O 2p": 0.01, "Ga 4s": 0.669, "Ga 4p": 0.008}}, "gap_eV": {"r²SCAN": 2.819, "HSE06": 3.961, "dielectric-dependent hybrid": 4.802, "that hybrid with spin–orbit coupling": 4.803}, "structure_before_relaxing_A": {"symbols": ["O", "O", "O", "O", "O", "O", "O", "O", "O", "O", "O", "O", "Ga", "Ga", "Ga", "Ga", "Ga", "Ga", "Ga", "Ga"], "cell": [[14.995654, 0.0, 0.0], [0.0, 3.086, 0.0], [3.393107, 0.0, 4.644828]], "positions": [[3.330552, 0.0, 1.007928], [10.828379, 1.543, 1.007928], [13.267854, 0.0, 1.021862], [5.770027, 1.543, 1.021862], [8.337018, 0.0, 1.230879], [15.834844, 1.543, 1.230879], [10.051743, 0.0, 3.413949], [2.553916, 1.543, 3.413949], [5.120906, 0.0, 3.622966], [12.618733, 1.543, 3.622966], [15.058208, 0.0, 3.636901], [7.560381, 1.543, 3.636901], [5.118881, 0.0, 0.027869], [12.616708, 1.543, 0.027869], [13.269879, 0.0, 4.616959], [5.772053, 1.543, 4.616959], [14.952391, 0.0, 1.788259], [7.454564, 1.543, 1.788259], [3.436369, 0.0, 2.856569], [10.934196, 1.543, 2.856569]]}, "structure_after_relaxing_A": {"symbols": ["O", "O", "O", "O", "O", "O", "O", "O", "O", "O", "O", "O", "Ga", "Ga", "Ga", "Ga", "Ga", "Ga", "Ga", "Ga"], "cell": [[14.995654, 0.0, 0.0], [0.0, 3.086, 0.0], [3.475483, 0.0, 4.630148]], "positions": [[3.365695, 0.0, 1.008698], [10.863522, 1.543, 1.008698], [13.313495, 0.0, 0.99753], [5.815668, 1.543, 0.99753], [8.360645, 0.0, 1.215823], [15.858472, 1.543, 1.215823], [10.110492, 0.0, 3.414325], [2.612665, 1.543, 3.414325], [5.157642, 0.0, 3.632618], [12.655469, 1.543, 3.632618], [15.105442, 0.0, 3.62145], [7.607615, 1.543, 3.62145], [5.119577, 0.0, 0.018166], [12.617404, 1.543, 0.018166], [13.351559, 0.0, 4.611982], [5.853733, 1.543, 4.611982], [14.993306, 0.0, 1.753354], [7.49548, 1.543, 1.753354], [3.47783, 0.0, 2.876794], [10.975657, 1.543, 2.876794]]}}, {"material": "β-In₀.₅Ga₁.₅O₃", "is_an_ordered_model_of_an_alloy": true, "strains_along_the_cell_vectors_in_the_plane_percent": [-1.72, -1.5], "principal_strains_in_the_plane_percent": [-1.72, -1.5], "strain_along_the_growth_percent": 1.67, "mean_bonds_A": {"In–O": 2.139, "Ga–O": 2.016, "Ga–O in tetrahedra": 1.844}, "electronic_permittivity_r2scan": 3.83, "share_of_exact_exchange": 0.261, "orbitals_of_the_edges_r2scan": {"valence": {"O 2p": 0.978, "Ga 4p": 0.009, "Ga 3d": 0.005}, "conduction": {"O 2s": 0.299, "O 2p": 0.024, "In 5s": 0.192, "Ga 4s": 0.466, "Ga 4p": 0.013}}, "gap_eV": {"r²SCAN": 2.598, "HSE06": 3.715, "dielectric-dependent hybrid": 4.543, "that hybrid with spin–orbit coupling": 4.544}, "structure_before_relaxing_A": {"symbols": ["O", "O", "O", "O", "O", "O", "O", "O", "O", "O", "O", "O", "In", "Ga", "In", "Ga", "Ga", "Ga", "Ga", "Ga"], "cell": [[14.995654, 0.0, 0.0], [0.0, 3.086, 0.0], [3.532138, 0.0, 4.815243]], "positions": [[3.360722, 0.0, 1.044908], [10.858549, 1.543, 1.044908], [13.298441, 0.0, 1.059354], [5.800614, 1.543, 1.059354], [8.373861, 0.0, 1.276039], [15.871688, 1.543, 1.276039], [10.153931, 0.0, 3.539204], [2.656104, 1.543, 3.539204], [5.22935, 0.0, 3.75589], [12.727177, 1.543, 3.75589], [15.167069, 0.0, 3.770336], [7.669243, 1.543, 3.770336], [5.119715, 0.0, 0.028891], [12.617542, 1.543, 0.028891], [13.408076, 0.0, 4.786352], [5.910249, 1.543, 4.786352], [15.005918, 0.0, 1.853869], [7.508091, 1.543, 1.853869], [3.521874, 0.0, 2.961375], [11.0197, 1.543, 2.961375]]}, "structure_after_relaxing_A": {"symbols": ["O", "O", "O", "O", "O", "O", "O", "O", "O", "O", "O", "O", "In", "Ga", "In", "Ga", "Ga", "Ga", "Ga", "Ga"], "cell": [[14.995654, 0.0, 0.0], [0.0, 3.086, 0.0], [3.469783, 0.0, 4.848084]], "positions": [[3.20248, -0.0, 1.100612], [10.994619, 1.543, 1.047062], [13.379139, 0.0, 0.989004], [5.767078, 1.543, 1.237536], [8.260185, -0.0, 1.376636], [15.809685, 1.543, 1.302446], [10.205252, -0.0, 3.471448], [2.655751, 1.543, 3.545638], [5.086297, -0.0, 3.85908], [12.698359, 1.543, 3.610547], [15.262957, -0.0, 3.747472], [7.470817, 1.543, 3.801021], [5.098548, -0.0, 0.008875], [12.750671, 1.543, -0.027404], [13.366888, -0.0, 4.839209], [5.714765, 1.543, 4.875487], [14.999049, 0.0, 1.88674], [7.422728, 1.543, 1.955287], [3.466387, -0.0, 2.961344], [11.042708, 1.543, 2.892796]]}}], "superlattice": {"thicknesses_A": {"β-Ga₂O₃": 13.9, "β-In₀.₅Ga₁.₅O₃": 14.5}, "atoms_held": [1, 4, 7, 10, 13, 16, 19, 22, 25, 28, 31, 34, 37, 40, 43, 46, 49, 52, 55, 58, 61, 64, 67, 70, 73, 76, 79, 82, 85, 88, 91, 94, 97, 100, 103, 106, 109, 112, 115, 118], "structure_before_relaxing_A": {"symbols": ["O", "O", "O", "O", "O", "O", "O", "O", "O", "O", "O", "O", "O", "O", "O", "O", "O", "O", "O", "O", "O", "O", "O", "O", "O", "O", "O", "O", "O", "O", "O", "O", "O", "O", "O", "O", "Ga", "Ga", "Ga", "Ga", "Ga", "Ga", "Ga", "Ga", "Ga", "Ga", "Ga", "Ga", "Ga", "Ga", "Ga", "Ga", "Ga", "Ga", "Ga", "Ga", "Ga", "Ga", "Ga", "Ga", "O", "O", "O", "O", "O", "O", "O", "O", "O", "O", "O", "O", "O", "O", "O", "O", "O", "O", "O", "O", "O", "O", "O", "O", "O", "O", "O", "O", "O", "O", "O", "O", "O", "O", "O", "O", "In", "In", "In", "Ga", "Ga", "Ga", "In", "In", "In", "Ga", "Ga", "Ga", "Ga", "Ga", "Ga", "Ga", "Ga", "Ga", "Ga", "Ga", "Ga", "Ga", "Ga", "Ga"], "cell": [[14.995654, 0.0, 0.0], [0.0, 3.086, 0.0], [5.840144, 0.0, 28.434696]], "positions": [[3.365695, 0.0, 1.008698], [6.841178, 0.0, 5.638846], [10.316661, 0.0, 10.268994], [10.863522, 1.543, 1.008698], [14.339005, 1.543, 5.638846], [2.818834, 1.543, 10.268994], [13.313495, 0.0, 0.99753], [1.793324, 0.0, 5.627678], [5.268807, 0.0, 10.257826], [5.815668, 1.543, 0.99753], [9.291151, 1.543, 5.627678], [12.766634, 1.543, 10.257826], [8.360645, 0.0, 1.215823], [11.836128, 0.0, 5.845971], [15.311611, 0.0, 10.476119], [0.862818, 1.543, 1.215823], [4.338301, 1.543, 5.845971], [7.813784, 1.543, 10.476119], [10.110492, 0.0, 3.414325], [13.585975, 0.0, 8.044473], [17.061458, 0.0, 12.674621], [2.612665, 1.543, 3.414325], [6.088148, 1.543, 8.044473], [9.563631, 1.543, 12.674621], [5.157642, 0.0, 3.632618], [8.633125, 0.0, 8.262766], [12.108608, 0.0, 12.892914], [12.655469, 1.543, 3.632618], [16.130952, 1.543, 8.262766], [4.610781, 1.543, 12.892914], [15.105442, 0.0, 3.62145], [3.585271, 0.0, 8.251598], [7.060754, 0.0, 12.881746], [7.607615, 1.543, 3.62145], [11.083098, 1.543, 8.251598], [14.558581, 1.543, 12.881746], [5.119577, 0.0, 0.018166], [8.59506, 0.0, 4.648314], [12.070543, 0.0, 9.278462], [12.617404, 1.543, 0.018166], [1.097233, 1.543, 4.648314], [4.572716, 1.543, 9.278462], [13.351559, 0.0, 4.611982], [16.827042, 0.0, 9.24213], [5.306871, 0.0, 13.872278], [5.853733, 1.543, 4.611982], [9.329216, 1.543, 9.24213], [12.804699, 1.543, 13.872278], [14.993306, 0.0, 1.753354], [3.473135, 0.0, 6.383502], [6.948618, 0.0, 11.01365], [7.49548, 1.543, 1.753354], [10.970963, 1.543, 6.383502], [14.446446, 1.543, 11.01365], [3.47783, 0.0, 2.876794], [6.953313, 0.0, 7.506942], [10.428796, 0.0, 12.13709], [10.975657, 1.543, 2.876794], [14.45114, 1.543, 7.506942], [2.930969, 1.543, 12.13709], [13.628929, 0.0, 14.991056], [17.098712, 0.0, 19.83914], [5.572841, 0.0, 24.687224], [6.425414, 1.543, 14.937506], [9.895197, 1.543, 19.78559], [13.36498, 1.543, 24.633674], [8.809934, 0.0, 14.879448], [12.279717, 0.0, 19.727532], [15.7495, 0.0, 24.575616], [16.193527, 1.543, 15.12798], [4.667656, 1.543, 19.976064], [8.137439, 1.543, 24.824148], [3.69098, 0.0, 15.26708], [7.160763, 0.0, 20.115164], [10.630546, 0.0, 24.963248], [11.24048, 1.543, 15.19289], [14.710263, 1.543, 20.040974], [18.180046, 1.543, 24.889058], [5.636047, 0.0, 17.361892], [9.10583, 0.0, 22.209976], [12.575613, 0.0, 27.05806], [13.0822, 1.543, 17.436082], [16.551983, 1.543, 22.284166], [20.021766, 1.543, 27.13225], [15.512746, 0.0, 17.749524], [18.982529, 0.0, 22.597608], [7.456658, 0.0, 27.445692], [8.129154, 1.543, 17.500991], [11.598937, 1.543, 22.349075], [15.06872, 1.543, 27.197159], [10.693752, 0.0, 17.637916], [14.163535, 0.0, 22.486], [17.633318, 0.0, 27.334084], [17.897266, 1.543, 17.691465], [6.371395, 1.543, 22.539549], [9.841178, 1.543, 27.387633], [15.524997, 0.0, 13.899319], [3.999126, 0.0, 18.747403], [7.468909, 0.0, 23.595487], [8.181466, 1.543, 13.86304], [11.651249, 1.543, 18.711124], [15.121032, 1.543, 23.559208], [8.797683, 0.0, 18.729653], [12.267466, 0.0, 23.577737], [15.737249, 0.0, 28.425821], [16.141214, 1.543, 18.765931], [19.610997, 1.543, 23.614015], [2.244982, 1.543, 0.027403], [10.429844, 0.0, 15.777184], [13.899627, 0.0, 20.625268], [17.36941, 0.0, 25.473352], [17.849177, 1.543, 15.845731], [6.323306, 1.543, 20.693815], [9.793089, 1.543, 25.541899], [13.892836, 0.0, 16.851788], [17.362619, 0.0, 21.699872], [5.836748, 0.0, 26.547956], [6.473503, 1.543, 16.78324], [9.943286, 1.543, 21.631324], [13.413069, 1.543, 26.479408]]}, "structure_after_relaxing_A": {"symbols": ["O", "O", "O", "O", "O", "O", "O", "O", "O", "O", "O", "O", "O", "O", "O", "O", "O", "O", "O", "O", "O", "O", "O", "O", "O", "O", "O", "O", "O", "O", "O", "O", "O", "O", "O", "O", "Ga", "Ga", "Ga", "Ga", "Ga", "Ga", "Ga", "Ga", "Ga", "Ga", "Ga", "Ga", "Ga", "Ga", "Ga", "Ga", "Ga", "Ga", "Ga", "Ga", "Ga", "Ga", "Ga", "Ga", "O", "O", "O", "O", "O", "O", "O", "O", "O", "O", "O", "O", "O", "O", "O", "O", "O", "O", "O", "O", "O", "O", "O", "O", "O", "O", "O", "O", "O", "O", "O", "O", "O", "O", "O", "O", "In", "In", "In", "Ga", "Ga", "Ga", "In", "In", "In", "Ga", "Ga", "Ga", "Ga", "Ga", "Ga", "Ga", "Ga", "Ga", "Ga", "Ga", "Ga", "Ga", "Ga", "Ga"], "cell": [[14.995654, 0.0, 0.0], [0.0, 3.086, 0.0], [5.840144, 0.0, 28.434696]], "positions": [[3.328009, 0.0, 0.975216], [6.841178, 0.0, 5.638846], [10.314041, 0.0, 10.274914], [10.983555, 1.543, 1.021189], [14.339005, 1.543, 5.638846], [2.835715, 1.543, 10.243028], [13.368107, 0.0, 0.92744], [1.793324, 0.0, 5.627678], [5.268472, 0.0, 10.277521], [5.73174, 1.543, 0.957904], [9.291151, 1.543, 5.627678], [12.754531, 1.543, 10.248865], [8.191815, 0.0, 1.254079], [11.836128, 0.0, 5.845971], [15.319267, 0.0, 10.505101], [0.875125, 1.543, 1.210975], [4.338301, 1.543, 5.845971], [7.806521, 1.543, 10.477265], [10.102836, 0.0, 3.385343], [13.585975, 0.0, 8.044473], [17.230287, 0.0, 12.636364], [2.619928, 1.543, 3.413179], [6.088148, 1.543, 8.044473], [9.551323, 1.543, 12.679469], [5.157976, 0.0, 3.612923], [8.633125, 0.0, 8.262766], [12.053995, 0.0, 12.963004], [12.667571, 1.543, 3.641579], [16.130952, 1.543, 8.262766], [4.694709, 1.543, 12.932539], [15.108061, 0.0, 3.615529], [3.585271, 0.0, 8.251598], [7.09844, 0.0, 12.915228], [7.590733, 1.543, 3.647416], [11.083098, 1.543, 8.251598], [14.438548, 1.543, 12.869255], [5.070743, 0.0, -0.034042], [8.59506, 0.0, 4.648314], [12.059341, 0.0, 9.275378], [12.714461, 1.543, -0.075255], [1.097233, 1.543, 4.648314], [4.582866, 1.543, 9.270988], [13.362761, 0.0, 4.615066], [16.827042, 0.0, 9.24213], [5.355705, 0.0, 13.924486], [5.843583, 1.543, 4.619456], [9.329216, 1.543, 9.24213], [12.707642, 1.543, 13.965699], [15.012039, 0.0, 1.739182], [3.473135, 0.0, 6.383502], [6.954801, 0.0, 11.049262], [7.356577, 1.543, 1.798815], [10.970963, 1.543, 6.383502], [14.423416, 1.543, 11.006848], [3.471648, 0.0, 2.841181], [6.953313, 0.0, 7.506942], [10.410064, 0.0, 12.151261], [10.998686, 1.543, 2.883595], [14.45114, 1.543, 7.506942], [3.069872, 1.543, 12.091628], [13.661496, 0.0, 15.024793], [17.098712, 0.0, 19.83914], [5.570813, 0.0, 24.679525], [6.323199, 1.543, 14.93121], [9.895197, 1.543, 19.78559], [13.333606, 1.543, 24.672655], [8.764688, 0.0, 14.943541], [12.279717, 0.0, 19.727532], [15.742522, 0.0, 24.561509], [16.30315, 1.543, 15.129286], [4.667656, 1.543, 19.976064], [8.139254, 1.543, 24.836505], [3.8661, 0.0, 15.224876], [7.160763, 0.0, 20.115164], [10.608636, 0.0, 24.924755], [11.232313, 1.543, 15.203753], [14.710263, 1.543, 20.040974], [18.181204, 1.543, 24.883519], [5.657957, 0.0, 17.400385], [9.10583, 0.0, 22.209976], [12.400492, 0.0, 27.100264], [13.081043, 1.543, 17.441621], [16.551983, 1.543, 22.284166], [20.029933, 1.543, 27.121387], [15.519724, 0.0, 17.763631], [18.982529, 0.0, 22.597608], [7.501905, 0.0, 27.381599], [8.127338, 1.543, 17.488634], [11.598937, 1.543, 22.349075], [14.959097, 1.543, 27.195853], [10.69578, 0.0, 17.645615], [14.163535, 0.0, 22.486], [17.600751, 0.0, 27.300347], [17.92864, 1.543, 17.652485], [6.371395, 1.543, 22.539549], [9.943394, 1.543, 27.39393], [15.557323, 0.0, 13.939227], [3.999126, 0.0, 18.747403], [7.478606, 0.0, 23.598169], [8.091521, 1.543, 13.956106], [11.651249, 1.543, 18.711124], [15.107026, 1.543, 23.563055], [8.787987, 0.0, 18.726971], [12.267466, 0.0, 23.577737], [15.704923, 0.0, 28.385913], [16.155221, 1.543, 18.762085], [19.610997, 1.543, 23.614015], [2.334928, 1.543, -0.065662], [10.415285, 0.0, 15.794402], [13.899627, 0.0, 20.625268], [17.361362, 0.0, 25.438418], [17.993132, 1.543, 15.788268], [6.323306, 1.543, 20.693815], [9.8089, 1.543, 25.543599], [13.900884, 0.0, 16.886722], [17.362619, 0.0, 21.699872], [5.851307, 0.0, 26.530738], [6.457693, 1.543, 16.781541], [9.943286, 1.543, 21.631324], [13.269114, 1.543, 26.536872]]}}, "run_times": ["r²SCAN relaxation of a strained layer in the DFT code, 2 runs (20 atoms): 32 to 34 s each on 16 vCPUs (AMD EPYC, Intel Xeon).", "r²SCAN bands and permittivity of a strained layer in the DFT code, 2 runs (20 atoms): 79 to 109 s each on 16 vCPUs (AMD EPYC, Intel Xeon).", "r²SCAN, HSE06, dielectric-dependent hybrid and spin–orbit levels of a strained layer in the DFT code, 2 runs (20 atoms): 33 to 37 s each on 16 vCPUs (AMD EPYC).", "r²SCAN relaxation of the superlattice (120 atoms): 60 s on 16 vCPUs (AMD EPYC)."]}